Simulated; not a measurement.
{"formula": "Pd4Au5Ga", "space_group": "C2/m", "property": "electric field gradients and quadrupole couplings", "method": {"name": "r²SCAN", "program": "our DFT code", "known_error": "These runs use's own PAW data, which differ from the ground state's."}, "notes": ["The gradients are for atoms at rest. Vzz is the tensor's principal value of largest size. A coupling is the size of eQVzz/h, for the isotope's tabulated quadrupole moment Q (Stone, IAEA, INDC(NDS)-0833, 2021). A site's number counts its element's sites in the structure's order.", "Spin–orbit coupling is left out, which can move the gradients at and beside Au. In our tests it moved some heavy elements' by next to nothing, and Bi's in Bi₂Se₃ by over half."], "caution": "Some of these results are doubtful; see the notes after them.", "values": {"sites": {"Pd1": {"Vzz_1e21_V_per_m2": 3.57, "asymmetry": 0.12, "isotope": "105Pd", "quadrupole_coupling_size_MHz": 57.0, "highest_NQR_line_MHz": 17.1}, "Pd2": {"Vzz_1e21_V_per_m2": -4.07, "asymmetry": 0.76, "isotope": "105Pd", "quadrupole_coupling_size_MHz": 64.9, "highest_NQR_line_MHz": 17.9}, "Au1": {"Vzz_1e21_V_per_m2": 14.1, "asymmetry": 0.34, "Vzz_axis": "along c (towards a neighbouring Ga)", "isotope": "197Au", "quadrupole_coupling_size_MHz": 186, "highest_NQR_line_MHz": 94.9}, "Au2": {"Vzz_1e21_V_per_m2": 3.4, "asymmetry": 0.59, "Vzz_axis": "at 52° to its shortest bond (to Pd)", "isotope": "197Au", "quadrupole_coupling_size_MHz": 45.0, "highest_NQR_line_MHz": 23.8}, "Au3": {"Vzz_1e21_V_per_m2": 2.41, "asymmetry": 0.55, "Vzz_axis": "towards a neighbouring Pd", "isotope": "197Au", "quadrupole_coupling_size_MHz": 31.8, "highest_NQR_line_MHz": 16.7}, "Ga": {"Vzz_1e21_V_per_m2": 6.3, "asymmetry": 0.41, "isotope": "69Ga", "quadrupole_coupling_size_MHz": 26.0, "highest_NQR_line_MHz": 13.4}}}, "structure": {"cell": {"a": 14.483, "b": 4.202, "c": 5.632, "beta": 109.13}, "sites": [["Pd", "4i", 0.1873, 0, 0.591], ["Pd", "4i", 0.4151, 0, 0.2445], ["Au", "2a", 0, 0, 0], ["Au", "4i", 0.2069, 0, 0.1006], ["Au", "4i", 0.3896, 0, 0.721], ["Ga", "2c", 0, 0, 0.5]], "relaxed_in": "r²SCAN", "starting_structure": "a calculated one from the Alexandria database"}, "ground_state": {"method": "r²SCAN", "program": "our DFT code", "energy_above_hull_meV_per_atom": 30, "magnetic_order": "none"}, "notes_on_the_results": {"notes": ["At Au2, a coarser mesh of k-points changes the gradient by 8%.", "At Au3, a coarser mesh of k-points changes the gradient by 10%.", "By Löwdin's projections in our DFT code, Au1's d orbitals hold 9.71 electrons, and dxy + dx²−y² − (dxz + dyz)/2 − dz² is +0.04, with z along the axis of Vzz; Au2's d orbitals hold 9.75 electrons, and dxy + dx²−y² − (dxz + dyz)/2 − dz² is 0.00, with z along the axis of Vzz; Au3's d orbitals hold 9.73 electrons, and dxy + dx²−y² − (dxz + dyz)/2 − dz² is 0.00, with z along the axis of Vzz. These counts move charge from anions to cations, so they compare only between sites with like neighbours, and to about 0.03 electron. A positive imbalance makes Vzz more positive, but uneven p orbitals, which aren't counted, often outweigh it.", "The gradient at Pd1 and Pd2 is what is left of large parts that cancel. In our repeats of gradients over 0.3 × 10²¹ V/m² that passed our other checks, our DFT code's and VASP's sizes differed by over a quarter at 3 of 36 sites of Pd.", "The gradient at Au1, Au2 and Au3 is less sure than the known error says. Those of linear gold(I) were 11 to 38% too small, and those of square-planar gold(III) up to 1.9 mm/s off, most of all where the measured one is near zero.", "At Pd1, Pd2 and Ga, a coarser mesh of k-points may change the gradient by up to a quarter, or by 0.04 × 10²¹ V/m² where it is small."]}, "run_times": {"this_property": ["Our DFT code, r²SCAN single point with electric field gradients (10 atoms, 2,560 k-points): 76 s on 16 vCPUs (Intel Xeon).", "Our DFT code, r²SCAN single point with electric field gradients on a coarser k-mesh as a check (10 atoms, 1,296 k-points): 56 s on 16 vCPUs (Intel Xeon).", "Our DFT code, r²SCAN single point (10 atoms, 576 k-points): 22 s on 16 vCPUs (AMD EPYC).", "Together these used 41 vCPU-minutes."]}}